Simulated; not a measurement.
{"formula": "LaPd3Si", "space_group": "Imma", "property": "plasma frequency and Fermi velocity", "method": {"name": "r²SCAN", "program": "The DFT code and BoltzTraP2 26.3.1", "known_error": "In our tests on 28 metals, its plasma frequencies missed the measured ones by 13% in the median and were mostly too high, most of all in the magnets Fe and FeSn, at 1.7 and 2.6 times the measured."}, "notes": ["BoltzTraP2 interpolated the bands from 1352 irreducible k-points. The sums over the Fermi surface are at 300 K, without spin–orbit coupling. The plasma frequency is Drude's, unscreened. All electrons are taken to have one mean free path λ, which isn't calculated. Correlations that make electrons heavier are left out."], "caution": "The crystal's structure or ground state is in some doubt; see the notes after the results.", "structure": {"cell": {"a": 5.549, "b": 8.866, "c": 7.973}, "sites": [["La", "4e", 0, 0.25, 0.4655], ["Pd", "4e", 0, 0.25, 0.8755], ["Pd", "8g", 0.25, 0.5052, 0.25], ["Si", "4a", 0, 0, 0]], "relaxed_in": "r²SCAN", "starting_structure": "a calculated one from the Alexandria database"}, "values": {"plasma_frequency_eV": 3.16, "rms_fermi_velocity_1e5_m_per_s": 3.95, "resistivity_times_mean_free_path_1e-16_ohm_m2": 20.7, "lowest_plasma_frequency_eV": 2.72, "highest_plasma_frequency_eV": 3.44, "resistivity_times_mean_free_path_along_best_axis_1e-16_ohm_m2": 18.5, "resistivity_times_mean_free_path_along_worst_axis_1e-16_ohm_m2": 27.3}, "ground_state": {"method": "r²SCAN", "program": "dft", "energy_above_hull_meV_per_atom": 83, "magnetic_order": "none"}, "notes_on_the_results": {"notes": ["The plasma frequency is 3.44 eV along b, 3.29 along c and 2.72 along a, with a root mean square of 3.16. On their own k-mesh, these sums have 0.48 states per eV and atom at the Fermi level.", "The resistivity times λ is 18.5 × 10⁻¹⁶ Ω m² along c, 18.5 along b and 27.3 along a, with a harmonic mean of 20.7.", "The remaining notes are on the crystal's structure and ground state.", "The crystal lies 83 meV per atom above another structure of this formula, one built by analogy with a form of LaPt₃Si, in space group P4mm."]}, "run_times": {"this_property": ["r²SCAN single point with band energies, 8 runs (10 atoms, 256 k-points): from 15 s (bands at 71 k-points) to 45 s (bands at 676 k-points) on 16 vCPUs (Intel Xeon), summing to 3.5 min.", "BoltzTraP2, band interpolation and Boltzmann transport, 4 runs (10 atoms, 4 bands): from 3 s (195 irreducible k-points) to 12 s (1,352 irreducible k-points) on 4 vCPUs (AMD EPYC), summing to 23 s.", "Together these used 57 vCPU-minutes."]}}